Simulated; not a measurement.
{"formula": "Ca2(O2)F2", "space_group": "C2/m", "property": "lattice thermal conductivity", "of": {"temperature_K": 600}, "method": {"name": "the phonons' Boltzmann equation with three-phonon, four-phonon and isotope scattering, and wave-like tunnelling between branches, on forces from r²SCAN", "program": "The DFT code, phono3py 4.13 and FourPhonon 1.3, with our own scripts for the force constants", "known_error": "In our tests near 300 K, some in PBEsol, crystals that were too anharmonic for this method or had imaginary modes came out at 0.3 to 4 times the measured value."}, "notes": ["The crystal is taken as perfectly ordered, and any mixing of its elements on one kind of site, as in a solid solution, would usually lower the conductivity, and greatly if their masses differ widely.", "Wavevectors q are in the reciprocal axes of the conventional cell.", "The remaining notes are on the crystal's structure and ground state.", "The gap in r²SCAN is typically 20 to 30% too narrow, by our tests."], "caution": "Some of these results are doubtful; see the notes after them.", "structure": {"cell": {"a": 6.399, "b": 3.93, "c": 6.289, "beta": 97.87}, "sites": [["Ca", "4i", 0.2046, 0, 0.254], ["O", "4i", 0.4294, 0, 0.5849], ["F", "4i", 0.1573, 0, 0.8716]], "relaxed_in": "r²SCAN", "starting_structure": "a calculated one from the Open Quantum Materials Database"}, "values": {"conductivity_W_per_m_K": null}, "ground_state": {"method": "r²SCAN", "program": "dft", "energy_above_hull_meV_per_atom": 5, "magnetic_order": "none"}, "notes_on_the_results": {"notes": ["The conductivity isn't settled, since in displacements as large as thermal motion's at 600 K the cubic forces are 31.1% of the harmonic ones, and we trust force constants of the lattice at rest only up to 30%. Its phonons' widths are on average 6.0% of their frequencies. The fitted force constants give no imaginary phonon.", "The solution itself came to 4.61 W/(m K), as a mean over directions. That and the figures below may be far off, and count as no values. In our tests, crystals that were too anharmonic mostly came out at 0.4 to 0.9 times their measured conductivities, but CuI at 4 times. The force constants were fitted to the forces in 244 randomly displaced supercells, with Born charges found by perturbation theory with r²SCAN.", "By direction, the solution came to 4.75 W/(m K) along a, 4.64 along b and 4.35 along c, and its principal values are 4.15, 4.64 and 5.05. The lowest lies 28° from c.", "The heat capacity is 3.01 MJ/(m³ K). In displacements as large as classical thermal motion's, the cubic forces are 31% of the harmonic ones. The strongest bonds set that figure, which says little of a loosely held atom. Over all the modes, most of which carry little heat, the phonons' widths are on average 6.0% of their frequencies, and would be 3.0% without four-phonon scattering. Four-phonon collisions make 17% of the scattering of those that carry the heat.", "Half of the heat is carried by phonons below 116 cm⁻¹, and nine tenths below 256, in a spectrum that reaches 897 and whose widest gap runs from 500 to 895. Half is carried by free paths of over 5.8 nm, in modes that hold 2.4% of the heat capacity. Half is carried by phonons that are faster than 3.6 km/s, and half by those that live longer than 1.5 ps. These medians follow whichever modes still carry the heat, so more scattering can raise them.", "By frequency, in steps of 50 cm⁻¹ from zero, the shares of the heat are 19, 26, 20, 16, 9 and 6%, with 5% above 300. By branch, counted from the lowest at each wavevector, the first 6 carry 19, 29, 23, 6, 7 and 4%, and the other 12 together 13%.", "These are the 8 modes with the largest shares of the heat on this mesh of 2,106 wavevectors, each with its number of equivalent wavevectors, its frequency, speed and lifetime, and their joint share: branch 2 at q = (0, 1/13, 0), ×2, 29 cm⁻¹, 4.4 km/s, 57 ps, 2.9%; branch 2 at q = (1/9, 0, 1/9), ×2, 40 cm⁻¹, 4.5 km/s, 41 ps, 1.5%; branch 3 at q = (1/9, 1/13, 0), ×4, 62 cm⁻¹, 7.2 km/s, 6.4 ps, 1.3%; branch 1 at q = (1/9, 0, 0), ×2, 24 cm⁻¹, 4.2 km/s, 34 ps, 1.3%; branch 3 at q = (0, 1/13, 1/9), ×4, 63 cm⁻¹, 7.1 km/s, 6.2 ps, 1.3%; branch 1 at q = (0, 0, 1/9), ×2, 24 cm⁻¹, 4.2 km/s, 32 ps, 1.2%; branch 3 at q = (1/9, 0, 0), ×2, 40 cm⁻¹, 6.8 km/s, 10 ps, 1.1%; branch 3 at q = (0, 1/13, 0), ×2, 45 cm⁻¹, 6.9 km/s, 8.0 ps, 1.0%. The modes nearest Γ also stand for the longer waves that the mesh misses, so their shares, and those of the lowest frequencies, depend on the mesh. The four-phonon rates are sampled at random, so the lifetime and share of a mode that is scattered mostly that way can be far off.", "It would be 23% higher without four-phonon scattering, the same with one isotope of each element, and 1% lower by relaxation times, which treat every collision as resisting the flow. Tunnelling between modes gives 14% of it, or 0.66 W/(m K), which is left out of the shares of the heat above. Our own correction for the longest sound waves, which phono3py's mesh samples poorly, gives 7% of the conductivity. In grains of 100 nm, whose walls scatter every phonon, it is 3.99 W/(m K), or 87% as much. That includes 0.66 W/(m K) of tunnelling, which was calculated again with the walls' scattering added to the modes' widths. Of the heat in those grains, tunnelling aside, half is carried below 133 cm⁻¹ and nine tenths below 266, and the lowest three branches carry 65%. With tunnelling, the conductivity within such a grain is 4.18 W/(m K) along a, 3.91 along b and 3.82 along c. Tunnelling isn't calculated again for the mean values without four-phonon scattering and with one isotope of each element, but is held at 0.66 W/(m K).", "By the fitted force constants, the lowest optical mode at Γ is 146 cm⁻¹, moving the atoms mostly along b, with 73% of its kinetic energy on Ca, 14% on F and 14% on O; and the lowest mode of the waves that double the cell, at q = (0, 0, 1/2), is 95 cm⁻¹, moving the atoms mostly along a, with 61% of its kinetic energy on Ca, 26% on O and 13% on F. A mode can be low because its atoms are heavy, so these shares needn't show which atom is held most loosely.", "At 600 K its phonons are strongly damped. Heat then also shifts their frequencies, which is left out, and can change the value by a third or more.", "A separate calculation of its harmonic spectrum, by frozen waves, found no imaginary mode at its own wavevectors."]}, "run_times": {"this_property": ["Drawing of randomly displaced supercells: 2 s on 4 vCPUs (Intel Xeon).", "r²SCAN single point, 248 runs: from 4 s (18 atoms, 2×2×2 k-mesh) to 15 s (30 atoms, 16 k-points) on 4 vCPUs (AMD EPYC), summing to 31 min.", "r²SCAN DFPT permittivity and Born charges with their ground state (6 atoms, 108 k-points, further k-points of its own for the field's response): 12 s on 4 vCPUs (AMD EPYC).", "phono3py and FourPhonon, phonon Boltzmann transport with three-phonon scattering and randomly sampled four-phonon processes, after a fit of force constants to given forces (6 atoms, 2,106 three-phonon q-points): 6.0 min on 16 vCPUs (AMD EPYC).", "Together these used 3.7 vCPU-hours."]}}